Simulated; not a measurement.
{"formula": "GdFeO3", "space_group": "Pnma", "property": "how the gap and the moments change with volume and pressure", "method": {"name": "a calculation under pressure, starting from the crystal as relaxed in PBE+D3", "program": "our DFT code", "run_in": "PBE+D3", "as_run": ["Our DFT code calculated the response to pressure, in PBE+D3."], "in_general": "The crystal is held at 2% less and more volume, or 1% if its gap is narrow, with its shape and atoms relaxed, in the ground state's own method and magnetic order. The gap is that method's own, and not a hybrid's. No slope counts where the two sides differ widely, as when another band edge or spin state takes over. Our DFT code or VASP gives each cell's forces, stress, moments and levels. Our DFT code relaxes the atoms, and our own scripts do so for VASP, whose stress they correct for its cutoff. They also choose the cells and take differences."}, "notes": ["These calculations were built for searches that have targets. A number that is said to meet or count for no target, or not to be judged, is one that we don't rely on."], "caution": "Some of these results are doubtful; see the notes after them.", "values": {"gap's_slope_with_the_logarithm_of_the_volume_in_eV": null, "gap's_slope_with_pressure_in_meV_per_GPa": null, "least_direct_gap's_slope_with_the_logarithm_of_the_volume_in_eV": null, "growth_of_the_moments_for_1%_more_volume_in_%": 0.15, "bulk_modulus_under_hydrostatic_pressure_in_GPa": 172}, "structure": {"cell": {"a": 5.646, "b": 7.635, "c": 5.315}, "sites": [["Gd", "4c", 0.0684, 0.25, 0.4818], ["Fe", "4a", 0, 0, 0], ["O", "4c", 0.4658, 0.25, 0.6048], ["O", "8d", 0.1963, 0.5539, 0.6948]], "relaxed_in": "PBE+D3", "starting_structure": "a measured one from the Crystallography Open Database"}, "notes_on_the_results": {"notes": ["Our DFT code calculated the response to pressure, in PBE+D3.", "Under pressure: with 2% less and more volume (steps of 0.02 in ln V), and the shape and atoms relaxed, in the same magnetic order, the pressure changes by +3.59 and −3.30 GPa, which is a bulk modulus of 172 GPa. Each 1% of volume changes a by 0.29%, b by 0.37% and c by 0.34%.", "The PBE+D3 gap changes by −58 meV when squeezed and by +48 meV when stretched. Those make no single slope. The squeezed side alone gives a dE/d ln V of 2.91 eV and the stretched side 2.40, and neither counts for a target.", "The least direct gap changes by −58 meV when squeezed and by +48 meV when stretched. Those make no single slope. The squeezed side alone gives a dE/d ln V of 2.91 eV and the stretched side 2.40, and neither counts for a target.", "The integral of the spin density's size, which is 2.18 μB per atom, changes by −0.32% when squeezed and by +0.29% when stretched, so d ln m/d ln V is 0.15."]}, "run_times": {"this_calculation": ["Our DFT code, PBE+D3 relaxation in a fixed cell, 8 runs (20 atoms, 180 k-points, spin-polarised): from 57 s (2 steps) to 7.0 min (6 steps) on 16 vCPUs, summing to 20 min.", "Our DFT code, PBE+D3 single point with band energies, 3 runs (20 atoms, 180 k-points, spin-polarised): from 48 s (bands at 76 k-points) to 80 s (bands at 80 k-points) on 16 vCPUs (AMD EPYC), summing to 3.0 min.", "Together these used 6.0 vCPU-hours."]}}